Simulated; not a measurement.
{"material": "Cu₃Au(111) on OsO₂(110) (rutile structure)", "family": "metal films on metallic oxides", "design": {"metal": "Cu3Au(111)", "substrate": "OsO2(110)"}, "interface": "Cu₃Au(111) on OsO₂(110) (rutile structure)", "metal_structure": "L1₂", "model": "A clean film on a clean face, at 0 K. It is strained to a common cell with at least six of its atoms to a layer, and never to a smaller one or a multiple of that, even where the two lattices match, so it usually meets the face at many different sites. The work of adhesion is the work to part them, or twice the metal's surface energy if that is less. The contact angle follows from it by the Young–Dupré equation.", "method": "r²SCAN+rVV10 with PAW at 450 eV, in the DFT code. The learned potential PET-MAD searched for the face's reconstruction and the film's placing, and DFT relaxed the lowest that it found, with the ceramic's lower half held and the film's outer layers rigid. There is no dipole correction. Each material's crystal and surface energy, and an insulator's band edges, were calculated once beforehand, and aren't among this design's timed runs.", "check_against_measurements": {"summary": "No measurement of wetting was found for these crystals, so the values are unchecked. On insulating oxides and halides, the same method's changes were 0.73 J/m² off, against 0.84 for predicting none.", "properties": {}}, "warnings": ["The film is perfectly ordered, and none of its elements is let gather at a face. Its contact angle is only formal."], "caution": "Some of these results are doubtful; see the notes after them.", "work_of_adhesion_J_per_m2": 1.74, "work_to_part_J_per_m2": 1.74, "work_to_part_before_sides_relax_J_per_m2": 2.3, "work_to_part_by_PET_MAD_J_per_m2": 1.04, "given_back_as_sides_relax_J_per_m2": {"film": 0.16, "ceramic": 0.4}, "contact_angle_degrees": 86, "metal_surface_energy_J_per_m2": 1.63, "ceramic_surface_energy_mean_of_both_faces_J_per_m2": 2.04, "first_layer_above_highest_ceramic_atom_angstrom": 1.53, "first_layer_to_nearest_ceramic_atom": {"Au–O": {"least_angstrom": 2.22, "mean_angstrom": 2.54, "film_atoms": 5, "film_atoms_near_the_least": 3, "near_means_within_angstrom": 0.35}, "Au–Os": {"least_angstrom": 2.84, "mean_angstrom": 2.99, "film_atoms": 5, "film_atoms_near_the_least": 4, "near_means_within_angstrom": 0.35}, "Cu–O": {"least_angstrom": 1.94, "mean_angstrom": 2.3, "film_atoms": 15, "film_atoms_near_the_least": 9, "near_means_within_angstrom": 0.35}, "Cu–Os": {"least_angstrom": 2.72, "mean_angstrom": 2.94, "film_atoms": 15, "film_atoms_near_the_least": 11, "near_means_within_angstrom": 0.35}}, "in_the_top_angstrom_of_a_cell_of_the_bare_face": "1 O", "area_angstrom2": 120.6, "film_principal_strains": [0.0247, -0.0161], "angle_as_laid_between_film_shortest_in_plane_bond_and_face_shortest_repeat_degrees": 13.9, "k_mesh": [3, 2, 1], "crystals": ["OsO₂ is indexed in P42/mnm, with a = 4.453 Å, c = 3.190 Å, as DFT relaxed it. It started from the Crystallography Open Database's entry 9007542, which PET-MAD relaxed first.", "Cu₃Au is indexed in Pm-3m, with a = 3.716 Å, as DFT relaxed it. It started from the Crystallography Open Database's entry 9013496, which PET-MAD relaxed first."], "structure_relaxed_by_PET_MAD": {"cell_angstrom": [[-6.298, 6.381, 0.0], [-12.595, -6.381, 0.0], [0.0, 0.0, 27.692]], "elements": ["O", "O", "O", "O", "O", "O", "Os", "Os", "Os", "Os", "Os", "Os", "Os", "Os", "Os", "Os", "Os", "Os", "O", "O", "O", "O", "O", "O", "O", "O", "O", "O", "O", "O", "O", "O", "O", "O", "O", "O", "O", "O", "O", "O", "O", "O", "Os", "Os", "Os", "Os", "Os", "Os", "Os", "Os", "Os", "Os", "Os", "Os", "O", "O", "O", "O", "O", "O", "O", "O", "O", "O", "O", "O", "O", "O", "O", "O", "O", "O", "O", "O", "O", "O", "O", "O", "Os", "Os", "Os", "Os", "Os", "Os", "Os", "Os", "Os", "Os", "Os", "Os", "O", "O", "O", "O", "O", "O", "O", "O", "O", "O", "O", "O", "O", "O", "O", "O", "O", "O", "Cu", "Cu", "Cu", "Cu", "Cu", "Cu", "Cu", "Cu", "Cu", "Cu", "Cu", "Cu", "Cu", "Cu", "Cu", "Au", "Au", "Au", "Au", "Au", "Cu", "Cu", "Cu", "Cu", "Cu", "Cu", "Cu", "Cu", "Cu", "Cu", "Cu", "Cu", "Cu", "Cu", "Cu", "Au", "Au", "Au", "Au", "Au", "Cu", "Cu", "Cu", "Cu", "Cu", "Cu", "Cu", "Cu", "Cu", "Cu", "Cu", "Cu", "Cu", "Cu", "Cu", "Au", "Au", "Au", "Au", "Au", "Cu", "Cu", "Cu", "Cu", "Cu", "Cu", "Cu", "Cu", "Cu", "Cu", "Cu", "Cu", "Cu", "Cu", "Cu", "Au", "Au", "Au", "Au", "Au"], "positions_angstrom": [[-9.45, -3.189, 5.5], [-3.152, 3.192, 5.5], [-3.152, 0.001, 5.5], [-9.45, 0.001, 5.5], [-15.748, 0.001, 5.5], [-9.45, 3.192, 5.5], [-6.301, -3.189, 6.724], [-12.599, -3.189, 6.724], [-0.003, 0.001, 6.724], [-6.301, 0.001, 6.724], [-12.599, 0.001, 6.724], [-6.301, 3.192, 6.724], [-9.45, -1.594, 6.574], [-15.748, -1.594, 6.574], [-3.152, 1.596, 6.574], [-9.45, 1.596, 6.574], [-9.45, -4.784, 6.574], [-3.152, -1.594, 6.574], [-11.404, -1.594, 6.613], [-5.106, 4.787, 6.613], [-5.106, 1.596, 6.613], [-11.404, 1.596, 6.613], [-11.404, -4.784, 6.613], [-5.106, -1.594, 6.613], [-7.496, -1.594, 6.614], [-13.794, -1.594, 6.614], [-13.794, -4.784, 6.614], [-7.496, 1.596, 6.614], [-13.794, 1.596, 6.614], [-7.496, 4.786, 6.614], [-9.449, -3.189, 7.866], [-3.151, 3.191, 7.866], [-3.151, 0.001, 7.866], [-9.449, 0.001, 7.866], [-15.746, 0.001, 7.866], [-9.449, 3.191, 7.866], [-6.298, -3.19, 8.607], [-12.596, -3.19, 8.607], [-0.0, 0.0, 8.607], [-6.298, 0.0, 8.607], [-12.596, 0.0, 8.607], [-6.298, 3.19, 8.607], [-9.447, -3.19, 9.802], [-3.149, 3.19, 9.802], [-3.149, 0.0, 9.802], [-9.447, 0.0, 9.802], [-15.744, 0.0, 9.802], [-9.447, 3.19, 9.802], [-6.298, -1.595, 9.802], [-12.596, -1.595, 9.802], [-12.596, -4.786, 9.802], [-6.298, 1.595, 9.802], [-12.596, 1.595, 9.802], [-6.298, 4.785, 9.802], [-8.239, -1.595, 9.802], [-14.537, -1.595, 9.802], [-1.941, 1.595, 9.802], [-8.239, 1.595, 9.802], [-14.537, 1.595, 9.802], [-8.239, 4.785, 9.802], [-10.654, -1.595, 9.802], [-16.952, -1.595, 9.802], [-4.356, 1.595, 9.802], [-10.654, 1.595, 9.802], [-10.654, -4.786, 9.802], [-4.356, -1.595, 9.802], [-6.307, -3.179, 11.044], [-12.605, -3.187, 11.059], [0.001, -0.0, 11.046], [-6.291, 0.005, 11.059], [-12.585, -0.014, 11.047], [-6.296, 3.192, 11.061], [-9.446, -3.165, 11.723], [-3.132, 3.195, 11.733], [-3.173, 0.004, 11.717], [-9.444, -0.008, 11.739], [-15.748, -0.022, 11.723], [-9.433, 3.192, 11.721], [-6.301, -3.205, 13.024], [-12.587, -3.199, 13.052], [0.008, -0.012, 13.044], [-6.31, 0.007, 13.052], [-12.597, 0.023, 13.033], [-6.321, 3.219, 13.084], [-9.448, -1.595, 12.962], [-15.724, -1.595, 12.935], [-3.162, 1.592, 12.924], [-9.455, 1.606, 12.908], [-9.442, -4.786, 12.87], [-3.181, -1.594, 12.897], [-11.395, -1.594, 13.019], [-5.07, 4.787, 12.989], [-5.113, 1.626, 13.02], [-11.381, 1.605, 12.916], [-11.381, -4.799, 12.951], [-5.118, -1.609, 12.968], [-7.501, -1.593, 13.031], [-13.782, -1.582, 13.021], [-13.799, -4.809, 13.002], [-7.516, 1.613, 12.993], [-13.813, 1.59, 12.907], [-7.541, 4.806, 12.972], [-9.384, -3.262, 14.092], [-2.952, 3.158, 14.1], [-3.393, -0.016, 14.08], [-9.505, 0.051, 14.136], [-15.71, 0.06, 14.154], [-9.443, 3.205, 14.158], [-23.805, -0.177, 15.535], [-25.132, 4.924, 15.456], [-32.746, -2.745, 15.609], [-27.675, -3.886, 15.85], [-28.952, 0.932, 15.874], [-25.643, -2.086, 15.652], [-26.896, 3.055, 15.634], [-21.842, 1.832, 15.923], [-35.899, 0.439, 15.685], [-30.905, -0.769, 15.649], [-29.573, 3.6, 15.715], [-24.552, 2.475, 15.677], [-19.402, 1.057, 15.556], [-33.336, -0.101, 15.714], [-28.334, -1.395, 15.893], [-26.236, 0.434, 15.705], [-21.235, -0.762, 15.972], [-22.698, 4.309, 15.999], [-30.324, -3.335, 15.69], [-31.454, 1.759, 15.578], [-25.968, 1.935, 17.855], [-20.917, 0.694, 17.987], [-34.78, -0.552, 17.935], [-29.763, -1.908, 17.887], [-24.699, -3.189, 17.824], [-27.798, 0.037, 17.926], [-22.864, -1.295, 17.881], [-24.13, 3.829, 17.97], [-31.662, -3.811, 17.848], [-32.893, 1.319, 17.851], [-25.312, -0.627, 17.87], [-26.593, 4.455, 17.949], [-21.55, 3.231, 17.99], [-29.14, -4.428, 17.863], [-30.41, 0.664, 17.88], [-28.472, 2.551, 17.857], [-23.464, 1.271, 17.854], [-18.418, 0.018, 17.84], [-32.28, -1.248, 17.848], [-27.196, -2.505, 17.929], [-26.789, -1.075, 20.047], [-28.048, 4.029, 20.047], [-23.01, 2.753, 20.047], [-30.568, -4.904, 20.047], [-31.827, 0.201, 20.047], [-24.9, 0.839, 20.047], [-19.861, -0.437, 20.047], [-33.716, -1.713, 20.047], [-28.678, -2.989, 20.047], [-29.938, 2.115, 20.047], [-27.419, 1.477, 20.047], [-22.38, 0.201, 20.047], [-23.64, 5.306, 20.047], [-31.197, -2.351, 20.047], [-26.159, -3.628, 20.047], [-24.27, -1.713, 20.047], [-25.529, 3.391, 20.047], [-20.491, 2.115, 20.047], [-34.346, 0.839, 20.047], [-29.308, -0.437, 20.047], [-23.85, -0.224, 22.192], [-25.11, 4.88, 22.192], [-32.667, -2.777, 22.192], [-27.629, -4.053, 22.192], [-28.888, 1.052, 22.192], [-25.739, -2.139, 22.192], [-26.999, 2.966, 22.192], [-21.961, 1.69, 22.192], [-35.816, 0.414, 22.192], [-30.777, -0.862, 22.192], [-29.518, 3.604, 22.192], [-24.48, 2.328, 22.192], [-19.442, 1.052, 22.192], [-33.296, -0.224, 22.192], [-28.258, -1.501, 22.192], [-26.369, 0.414, 22.192], [-21.331, -0.863, 22.192], [-22.59, 4.242, 22.192], [-30.148, -3.415, 22.192], [-31.407, 1.69, 22.192]]}, "structure_relaxed_by_DFT": {"cell_angstrom": [[-6.298, 6.381, 0.0], [-12.595, -6.381, 0.0], [0.0, 0.0, 27.692]], "elements": ["O", "O", "O", "O", "O", "O", "Os", "Os", "Os", "Os", "Os", "Os", "Os", "Os", "Os", "Os", "Os", "Os", "O", "O", "O", "O", "O", "O", "O", "O", "O", "O", "O", "O", "O", "O", "O", "O", "O", "O", "O", "O", "O", "O", "O", "O", "Os", "Os", "Os", "Os", "Os", "Os", "Os", "Os", "Os", "Os", "Os", "Os", "O", "O", "O", "O", "O", "O", "O", "O", "O", "O", "O", "O", "O", "O", "O", "O", "O", "O", "O", "O", "O", "O", "O", "O", "Os", "Os", "Os", "Os", "Os", "Os", "Os", "Os", "Os", "Os", "Os", "Os", "O", "O", "O", "O", "O", "O", "O", "O", "O", "O", "O", "O", "O", "O", "O", "O", "O", "O", "Cu", "Cu", "Cu", "Cu", "Cu", "Cu", "Cu", "Cu", "Cu", "Cu", "Cu", "Cu", "Cu", "Cu", "Cu", "Au", "Au", "Au", "Au", "Au", "Cu", "Cu", "Cu", "Cu", "Cu", "Cu", "Cu", "Cu", "Cu", "Cu", "Cu", "Cu", "Cu", "Cu", "Cu", "Au", "Au", "Au", "Au", "Au", "Cu", "Cu", "Cu", "Cu", "Cu", "Cu", "Cu", "Cu", "Cu", "Cu", "Cu", "Cu", "Cu", "Cu", "Cu", "Au", "Au", "Au", "Au", "Au", "Cu", "Cu", "Cu", "Cu", "Cu", "Cu", "Cu", "Cu", "Cu", "Cu", "Cu", "Cu", "Cu", "Cu", "Cu", "Au", "Au", "Au", "Au", "Au"], "positions_angstrom": [[-9.45, -3.189, 5.5], [-3.152, 3.192, 5.5], [-3.152, 0.001, 5.5], [-9.45, 0.001, 5.5], [-15.748, 0.001, 5.5], [-9.45, 3.192, 5.5], [-6.301, -3.189, 6.724], [-12.599, -3.189, 6.724], [-0.003, 0.001, 6.724], [-6.301, 0.001, 6.724], [-12.599, 0.001, 6.724], [-6.301, 3.192, 6.724], [-9.45, -1.594, 6.574], [-15.748, -1.594, 6.574], [-3.152, 1.596, 6.574], [-9.45, 1.596, 6.574], [-9.45, -4.784, 6.574], [-3.152, -1.594, 6.574], [-11.404, -1.594, 6.613], [-5.106, 4.787, 6.613], [-5.106, 1.596, 6.613], [-11.404, 1.596, 6.613], [-11.404, -4.784, 6.613], [-5.106, -1.594, 6.613], [-7.496, -1.594, 6.614], [-13.794, -1.594, 6.614], [-13.794, -4.784, 6.614], [-7.496, 1.596, 6.614], [-13.794, 1.596, 6.614], [-7.496, 4.786, 6.614], [-9.449, -3.189, 7.866], [-3.151, 3.191, 7.866], [-3.151, 0.001, 7.866], [-9.449, 0.001, 7.866], [-15.746, 0.001, 7.866], [-9.449, 3.191, 7.866], [-6.298, -3.19, 8.607], [-12.596, -3.19, 8.607], [-0.0, 0.0, 8.607], [-6.298, 0.0, 8.607], [-12.596, 0.0, 8.607], [-6.298, 3.19, 8.607], [-9.447, -3.19, 9.802], [-3.149, 3.19, 9.802], [-3.149, 0.0, 9.802], [-9.447, 0.0, 9.802], [-15.744, 0.0, 9.802], [-9.447, 3.19, 9.802], [-6.298, -1.595, 9.802], [-12.596, -1.595, 9.802], [-12.596, -4.786, 9.802], [-6.298, 1.595, 9.802], [-12.596, 1.595, 9.802], [-6.298, 4.785, 9.802], [-8.239, -1.595, 9.802], [-14.537, -1.595, 9.802], [-1.941, 1.595, 9.802], [-8.239, 1.595, 9.802], [-14.537, 1.595, 9.802], [-8.239, 4.785, 9.802], [-10.654, -1.595, 9.802], [-16.952, -1.595, 9.802], [-4.356, 1.595, 9.802], [-10.654, 1.595, 9.802], [-10.654, -4.786, 9.802], [-4.356, -1.595, 9.802], [-6.304, -3.184, 11.019], [-12.602, -3.189, 11.024], [-0.001, -0.003, 11.02], [-6.298, -0.0, 11.022], [-12.598, -0.014, 11.021], [-6.299, 3.192, 11.031], [-9.462, -3.168, 11.702], [-3.132, 3.19, 11.718], [-3.19, -0.002, 11.697], [-9.445, -0.012, 11.719], [-15.756, -0.029, 11.703], [-9.442, 3.181, 11.7], [-6.31, -3.212, 13.012], [-12.594, -3.201, 13.031], [-0.004, -0.019, 13.028], [-6.322, 0.005, 13.023], [-12.607, 0.028, 13.028], [-6.324, 3.215, 13.074], [-9.461, -1.6, 12.919], [-15.733, -1.601, 12.912], [-3.171, 1.582, 12.894], [-9.456, 1.598, 12.89], [-9.458, -4.789, 12.85], [-3.188, -1.605, 12.87], [-11.399, -1.592, 12.989], [-5.072, 4.78, 12.971], [-5.115, 1.616, 13.004], [-11.374, 1.596, 12.897], [-11.386, -4.804, 12.934], [-5.121, -1.61, 12.957], [-7.519, -1.602, 13.003], [-13.795, -1.589, 13.01], [-13.817, -4.812, 12.988], [-7.528, 1.61, 12.97], [-13.839, 1.594, 12.887], [-7.556, 4.798, 12.949], [-9.419, -3.251, 14.057], [-2.987, 3.134, 14.089], [-3.38, -0.022, 14.049], [-9.514, 0.02, 14.109], [-15.721, 0.058, 14.104], [-9.461, 3.195, 14.11], [-23.806, -0.203, 15.488], [-25.135, 4.929, 15.469], [-32.74, -2.739, 15.542], [-27.674, -3.91, 15.769], [-28.947, 0.959, 15.776], [-25.656, -2.087, 15.601], [-26.905, 3.064, 15.556], [-21.871, 1.852, 15.782], [-35.907, 0.448, 15.594], [-30.888, -0.762, 15.565], [-29.59, 3.593, 15.635], [-24.558, 2.489, 15.614], [-19.414, 1.079, 15.514], [-33.327, -0.107, 15.627], [-28.298, -1.383, 15.768], [-26.232, 0.444, 15.633], [-21.24, -0.753, 15.874], [-22.693, 4.331, 15.917], [-30.311, -3.329, 15.627], [-31.458, 1.758, 15.541], [-25.956, 1.924, 17.786], [-20.9, 0.718, 17.863], [-34.758, -0.535, 17.824], [-29.732, -1.892, 17.787], [-24.683, -3.196, 17.756], [-27.79, 0.039, 17.814], [-22.843, -1.3, 17.787], [-24.117, 3.82, 17.874], [-31.622, -3.803, 17.788], [-32.885, 1.318, 17.778], [-25.29, -0.628, 17.775], [-26.583, 4.459, 17.836], [-21.521, 3.224, 17.861], [-29.118, -4.421, 17.766], [-30.389, 0.655, 17.787], [-28.451, 2.555, 17.744], [-23.44, 1.274, 17.746], [-18.404, 0.013, 17.75], [-32.265, -1.249, 17.754], [-27.185, -2.498, 17.818], [-26.791, -1.063, 19.926], [-28.051, 4.042, 19.926], [-23.013, 2.765, 19.926], [-30.57, -4.891, 19.926], [-31.83, 0.213, 19.926], [-24.902, 0.851, 19.926], [-19.864, -0.425, 19.926], [-33.719, -1.701, 19.926], [-28.681, -2.977, 19.926], [-29.94, 2.127, 19.926], [-27.421, 1.489, 19.926], [-22.383, 0.213, 19.926], [-23.642, 5.318, 19.926], [-31.2, -2.339, 19.926], [-26.162, -3.615, 19.926], [-24.272, -1.701, 19.926], [-25.532, 3.404, 19.926], [-20.494, 2.127, 19.926], [-34.349, 0.851, 19.926], [-29.31, -0.425, 19.926], [-23.852, -0.212, 22.072], [-25.112, 4.892, 22.072], [-32.669, -2.764, 22.072], [-27.631, -4.041, 22.072], [-28.891, 1.064, 22.072], [-25.742, -2.126, 22.072], [-27.001, 2.978, 22.072], [-21.963, 1.702, 22.072], [-35.818, 0.426, 22.072], [-30.78, -0.85, 22.072], [-29.52, 3.616, 22.072], [-24.482, 2.34, 22.072], [-19.444, 1.064, 22.072], [-33.299, -0.212, 22.072], [-28.261, -1.488, 22.072], [-26.372, 0.426, 22.072], [-21.333, -0.85, 22.072], [-22.593, 4.254, 22.072], [-30.15, -3.402, 22.072], [-31.41, 1.702, 22.072]]}, "notes_on_the_results": {"known_limit": "There is no Hubbard U, and no spin unless the metal is a magnet, so the oxide's metal ions at the cut face may be poorly described. "}, "run_times": ["search of a film's placings with PET-MAD (188 atoms): 215 s on 16 vCPUs (AMD EPYC).", "r²SCAN+rVV10 relaxation of a slab, 5 runs (80 to 188 atoms): 63 to 688 s each on 16 vCPUs (AMD EPYC)."]}